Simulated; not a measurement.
{"formula": "MgTi2Co2Ir2Al", "space_group": "P-4m2", "property": "magnetic ground state among collinear orders", "method": {"name": "r²SCAN", "program": "dft", "known_error": "On metals of V to Ni other than oxides and halides in our tests, it told rightly whether a magnet has a net moment or is an antiferromagnet in 82 of 96, made strong magnets' net moments 14% too large on average, and gave moments to 13 of 22 that have no magnetic order. Its competing phases and elements may have used any of our builds. Put on one zero, their energies agreed within 0.13 meV per atom in nine of ten, but about one magnetic run in fifty ended in another state."}, "notes": ["The moments are spins alone, and a site's is that within a sphere whose radius is about 0.4 of its atom's shortest bond.", "The values with spin–orbit coupling rest on a further run, with no atom moved and the spins started along c. All the others leave it out.", "r²SCAN puts the magnetic metals Cr, Fe and Co too low in energy beside many of their compounds, so one that has been made can seem unstable, most of all where that element is among its competing phases.", "Plain r²SCAN's moments in the antiferromagnetic metals that we tested were about right where the measured ones are large, but 1 to 2 μB too high where those are about 2 μB or less. Plain r²SCAN also gives moments, small or large, to many metals that have no magnetic order."], "caution": "Some of these results are doubtful; see the notes after them.", "values": {"magnetic_order": "antiferromagnetic", "kind_of_order_is_decided_in_this_method": true, "net_moment_μB_per_formula_unit": 0.0, "site_moments_μB": {"Co": [1.26, -1.26], "Ir": [0.08, -0.08]}, "with_spin_orbit": {"sizes_of_spin_moments_μB": {"Co": 1.27}}, "without_it_on_the_same_k_points": {"sizes_of_spin_moments_μB": {"Co": 1.26}}, "list_of_orders": [{"order": "the ground state's order (spins opposed in half of the Co–Co pairs at 4.22 Å, all at 4.26 Å, half at 4.31 Å and none at 6.03 Å)", "energy_meV_per_magnetic_atom": -24}, {"order": "spins opposed in all of the Co–Co pairs at 4.22 Å, none at 4.26 Å, all at 4.31 Å and none at 6.03 Å", "energy_meV_per_magnetic_atom": -23}, {"order": "parallel spins", "energy_meV_per_magnetic_atom": 0}, {"order": "spins opposed in half of the Co–Co pairs at 4.22 Å, all at 4.26 Å, half at 4.31 Å and 1/3 at 6.03 Å", "energy_meV_per_magnetic_atom": 5.1}]}, "structure": {"cell": {"a": 4.263, "c": 6.03}, "sites": [["Mg", "1a", 0, 0, 0], ["Ti", "1b", 0.5, 0.5, 0], ["Ti", "1d", 0, 0, 0.5], ["Co", "2g", 0, 0.5, 0.2555], ["Ir", "2g", 0, 0.5, 0.7438], ["Al", "1c", 0.5, 0.5, 0.5]], "relaxed_in": "r²SCAN", "starting_structure": "a calculated one from the Open Quantum Materials Database"}, "ground_state": {"method": "r²SCAN", "program": "dft", "energy_above_hull_meV_per_atom": 17}, "notes_on_the_results": {"notes": ["By their coarse meshes of k-points, the list's energies can be several meV off.", "Spins are opposed in half of the Co–Co pairs at 4.22 Å and in all at 4.26 Å. The spins form alternating (110) layers, 3.0 Å apart.", "This is the lowest state found from ten collinear starts. The list's distances and energies, per Co, are from rougher runs with fewer k-points, on the structure relaxed from parallel spins. With the two compared states relaxed and with the full k-points, this state lies 23 meV per Co below parallel spins. The list leaves out further states, from +21 up."]}}